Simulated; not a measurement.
{"material": "amorphous AlN", "defect": "interstitial H", "method": "These results are calculated by density functional theory, in the hybrid HSE06 unless a key names another functional. The film is modelled by 6 periodic cells, with no surface, which were chosen from 12 for a low energy and a wide gap. First the learned potential PET-MAD-S 1.6 quenched them from the melt at about 100 K/ps, with springs to keep hot anions from pairing. r²SCAN then aged each by keeping whichever of over 100 local disturbances lowered it, and r²SCAN+rVV10 relaxed it to zero stress. Plain r²SCAN then relaxed its atoms once more. Each site is a random hollow of a cell. The film only relaxes about the defect, and isn't melted or annealed with it, so an impurity that was there during growth may be bonded otherwise. The search can move the defect by a bond or more, and to another place at each charge. Our plane-wave PAW DFT code relaxed each charge at fixed volume and spin, first in r²SCAN (500 eV) from distorted starts and from the neighbouring charges' structures, and then in HSE06 (450 eV) from the best of those, at the k-point (¼, ¼, ¼), with Γ too for the band edges. Spin–orbit coupling and zero-point motion are left out. Charged cells have Kumagai and Oba's correction, and vertical levels that of Gake et al., both in our own code, with the film's dielectric constants from perturbation theory in r²SCAN, at Γ in one to three of its cells. A carrier that is trapped away from the defect gets a point charge of its own, even in a neutral cell. With a distant carrier the correction is rough, and can be off by more than the error stated below.", "known_error": "In our tests, mostly on vacancies, H and main-group guests in oxides and nitrides, a site's thermodynamic level in HSE06 moved by 0.05 eV in VASP at the same structures (root mean square), by 0.2 in a cell four times as large, and by 0.2 with 60% more starts, which moved a mean of six sites by 0.1. Most hardly moved, and a few by 1 eV or more. Those starts moved HSE06's vertical levels by 0.4 eV, and formation energies in both HSE06 and r²SCAN by 0.2, apart from two sites in Si₃N₄. Where we compared them, HSE06's gaps of such cells lay from about 1.5 eV under measured ones (SiO₂ and AlN) to about 1 over (Nb₂O₅), so whether a level near an edge is in a real film's gap isn't settled.", "check_against_measurements": "We found no measured level of an identified defect in an amorphous nitride. In HSE06, eleven vertical levels in amorphous oxides were 0.9 eV from measured absorption, photoemission and detrapping energies (root mean square), which misses our bar of 0.6, though an absorption also has the attraction that these leave out. The error in a change was 1.2 eV, against 2.1 for predicting none. HSE06's thermodynamic levels in two silicate glasses failed against redox potentials in melts: under 80% of pairs were in order, and changes were worse than predicting none. A melt compensates each charge and these cells don't, and the errors follow the defect's charge, by about 1 eV for each unit.", "definitions": "A level is the Fermi level at which two relaxed charges are equal in energy, whatever barrier lies between them. A vertical level keeps the atoms of its first charge, and has no attraction between electron and hole. Each method's edges are its own highest filled and lowest empty levels of the same cell with nothing added. They can be tail states, and they and the film's own traps can lie on the miscoordinated atoms that a fast quench leaves. U is the level at which a charge gains an electron less that at which it loses one. It is given only at sites where every carrier is on or beside the defect, so its mean needn't be the difference of the mean levels. A carrier counts as spread if under about half of it lies in a sphere of 15 atoms' volume. So small a cell can't hold a shallow, hydrogen-like state. A state with no unpaired electron is spin-restricted. Each method has its own state of each charge, which is the lowest that it found, except that one with a spread carrier has to be 0.7 eV lower to count, and one with a carrier trapped elsewhere 0.5 eV. Charges that weren't tried can be lower, as the film itself can trap further carriers. A bond is any contact within 0.45 Å of the covalent radii's sum that no third atom bridges at over 80°. But two cations, or two anions, that have two N or O neighbours in common count as bonded only if they share a filled orbital near the gap. Formation energies have the Fermi level at the method's own valence edge, and exchange atoms with H₂ molecules. They leave out what the glass itself gained, where undoing the defect shows a gain. An atom's spin or share is that in its Voronoi cell. Where a state lists contacts between the film's cations, two that have an N or O neighbour in common appear only if they share a filled orbital near the gap. A real bond can be missing from that list.", "charges_tried": ["+1", "0", "−1"], "site": "2 of 6", "place_angstrom": [6.16, 3.27, 10.09], "the_host_cells_atoms_by_number_of_bonds_in_r2scan": {"Al": {"4": 53, "5": 1}, "N": {"3": 3, "4": 47, "5": 4}}, "structure_before_relaxing_made_from_the_r2scan_host": {"lattice_angstrom": [[10.742, 0.172, 0.075], [0.171, 10.471, 0.019], [0.075, 0.019, 10.5]], "positions_angstrom": {"Al1": [9.69, 9.72, 7.01], "Al2": [7.96, 9.55, 8.85], "Al3": [1.44, 8.72, 1.85], "Al4": [10.16, 3.33, 4.6], "Al5": [1.28, 1.57, 2.38], "Al6": [2.78, 4.2, 3.59], "Al7": [6.83, 9.28, 5.99], "Al8": [10.4, 0.65, 5.07], "Al9": [3.72, 4.51, 6.25], "Al10": [6.94, 7.58, 0.32], "Al11": [4.84, 2.05, 5.24], "Al12": [8.0, 5.12, 9.97], "Al13": [9.15, 7.67, 5.15], "Al14": [3.3, 7.26, 6.69], "Al15": [6.4, 3.87, 7.47], "Al16": [8.23, 5.8, 2.76], "Al17": [6.17, 9.57, 2.76], "Al18": [10.28, 2.61, 10.4], "Al19": [5.05, 0.64, 0.09], "Al20": [1.23, 2.84, 7.43], "Al21": [0.98, 8.17, 5.29], "Al22": [10.29, 7.04, 7.98], "Al23": [7.89, 0.33, 0.85], "Al24": [9.66, 4.16, 7.92], "Al25": [7.35, 6.65, 7.87], "Al26": [6.03, 6.6, 5.17], "Al27": [0.75, 3.98, 2.06], "Al28": [9.0, 8.18, 1.91], "Al29": [2.38, 1.64, 5.2], "Al30": [8.74, 3.0, 1.98], "Al31": [2.7, 0.1, 10.37], "Al32": [10.61, 9.78, 9.91], "Al33": [7.98, 2.14, 9.49], "Al34": [5.94, 2.25, 2.35], "Al35": [1.61, 10.34, 7.5], "Al36": [5.25, 5.43, 2.08], "Al37": [3.67, 3.27, 0.72], "Al38": [10.5, 6.81, 0.25], "Al39": [5.08, 8.67, 8.66], "Al40": [6.81, 4.18, 4.36], "Al41": [0.39, 6.34, 3.15], "Al42": [6.09, 0.75, 7.74], "Al43": [3.8, 10.45, 2.84], "Al44": [4.26, 8.19, 0.99], "Al45": [1.86, 4.78, 9.13], "Al46": [0.87, 5.23, 5.67], "Al47": [8.82, 1.64, 6.78], "Al48": [7.56, 1.15, 4.05], "Al49": [3.49, 7.35, 3.75], "Al50": [4.03, 9.53, 5.79], "Al51": [2.53, 5.95, 1.22], "Al52": [3.65, 2.29, 8.17], "Al53": [4.74, 5.85, 9.6], "Al54": [2.29, 7.85, 9.4], "N55": [0.79, 4.61, 3.87], "N56": [3.53, 5.72, 2.81], "N57": [0.39, 3.41, 9.02], "N58": [9.34, 7.14, 3.39], "N59": [7.48, 7.48, 6.11], "N60": [5.32, 9.75, 7.14], "N61": [4.55, 7.74, 5.32], "N62": [1.57, 7.81, 3.53], "N63": [0.93, 6.51, 9.1], "N64": [2.83, 3.93, 7.79], "N65": [2.39, 3.09, 2.1], "N66": [3.68, 1.76, 9.99], "N67": [10.7, 3.88, 6.39], "N68": [8.13, 2.98, 7.82], "N69": [7.93, 10.48, 7.16], "N70": [1.64, 9.71, 9.27], "N71": [3.88, 7.24, 8.48], "N72": [10.51, 8.65, 0.97], "N73": [5.34, 3.69, 1.46], "N74": [2.52, 7.71, 0.72], "N75": [2.37, 1.4, 7.1], "N76": [3.26, 4.91, 10.36], "N77": [5.11, 0.66, 1.93], "N78": [10.51, 0.79, 7.04], "N79": [9.68, 8.77, 8.57], "N80": [5.3, 2.29, 7.2], "N81": [2.29, 8.91, 6.43], "N82": [6.5, 5.85, 3.45], "N83": [7.02, 9.94, 4.32], "N84": [5.84, 4.86, 5.97], "N85": [10.11, 9.33, 5.25], "N86": [6.37, 5.2, 8.84], "N87": [0.86, 1.57, 4.19], "N88": [4.47, 8.69, 2.73], "N89": [8.46, 3.47, 0.13], "N90": [6.22, 2.47, 4.19], "N91": [2.58, 5.88, 5.79], "N92": [8.96, 5.8, 8.41], "N93": [6.87, 8.1, 9.02], "N94": [9.37, 0.86, 10.11], "N95": [3.4, 3.2, 4.99], "N96": [10.62, 6.93, 6.13], "N97": [10.56, 2.64, 1.69], "N98": [3.75, 0.51, 4.64], "N99": [8.46, 6.46, 0.81], "N100": [8.97, 1.82, 4.99], "N101": [5.36, 6.72, 0.66], "N102": [0.66, 5.66, 1.41], "N103": [6.74, 0.72, 9.64], "N104": [7.73, 1.5, 2.19], "N105": [7.48, 9.09, 1.38], "N106": [2.2, 10.48, 1.74], "N107": [8.65, 4.13, 3.47], "N108": [4.48, 9.54, 10.19], "H109": [6.16, 3.27, 10.09]}}, "gap_in_hse06_ev": 3.49, "gap_in_r2scan_ev": 2.74, "levels": [{"charges": "+1/0", "above_valence_edge_in_hse06_ev": 3.05, "below_conduction_edge_in_hse06_ev": 0.44, "above_valence_edge_in_r2scan_ev": 2.39, "notes_on_hse06": ["Here a carrier lies mainly on the film's atoms beyond the defect's first neighbours at charge 0, in a trap that the film has anyway or that the defect made."]}, {"charges": "0/−1", "above_valence_edge_in_hse06_ev": 2.52, "below_conduction_edge_in_hse06_ev": 0.97, "above_valence_edge_in_r2scan_ev": 1.9, "notes_on_hse06": ["Here a carrier lies mainly on the film's atoms beyond the defect's first neighbours at charge 0, in a trap that the film has anyway or that the defect made."]}, {"charges": "+1/−1", "above_valence_edge_in_hse06_ev": 2.79, "below_conduction_edge_in_hse06_ev": 0.7, "above_valence_edge_in_r2scan_ev": 2.15}], "states_in_hse06": [{"charge": "+1", "unpaired_electrons": 0, "carriers": "on or beside the defect", "lowest_of_the_charges_tried_at_fermi_levels": "below 2.79 eV", "formation_energy_in_hse06_ev": -2.88, "formation_energy_in_r2scan_ev": -2.21, "correction_included_in_hse06_ev": 0.22, "bonds_of_the_added_H": "N at 1.02 Å", "unpaired_electrons_tried_in_either_method": [0], "starts": {"HSE06": 1, "r²SCAN": 14}, "largest_force_ev_per_angstrom": 0.01, "relaxed_positions_of_atoms_that_moved_over_0.15_angstrom": {"H109": [6.04, 3.77, 11.1]}}, {"charge": "0", "unpaired_electrons": 1, "carriers": "some trapped elsewhere in the film", "formation_energy_in_hse06_ev": 0.17, "formation_energy_in_r2scan_ev": 0.19, "bonds_of_the_added_H": "N at 1.02 Å", "shortest_new_or_shortened_unbridged_contacts_between_the_films_cations": ["Al2–Al23 at 2.66 Å"], "atoms_with_most_spin": [{"atom": "Al2", "spin": 0.32, "from_the_added_atom_angstrom": 5.6, "bonds": "N at 1.84, N at 1.89, N at 1.97, Al at 2.66 Å"}, {"atom": "Al23", "spin": 0.16, "from_the_added_atom_angstrom": 4.0, "bonds": "N at 1.88, N at 1.94, N at 2.02, N at 2.11, Al at 2.66 Å"}], "other_minima": [{"uncorrected_energy_over_this_in_hse06_ev": 0.56, "unpaired_electrons": 1, "carriers": "on or beside the defect"}], "unpaired_electrons_tried_in_either_method": [1], "starts": {"HSE06": 3, "r²SCAN": 23}, "largest_force_ev_per_angstrom": 0.016, "relaxed_positions_of_atoms_that_moved_over_0.15_angstrom": {"Al2": [8.05, 9.43, 8.91], "Al23": [7.87, 0.22, 0.72], "N103": [6.67, 0.88, 9.68], "N105": [7.39, 9.04, 1.51], "H109": [6.03, 3.77, 11.08]}}, {"charge": "−1", "unpaired_electrons": 0, "lowest_of_the_charges_tried_at_fermi_levels": "above 2.79 eV", "formation_energy_in_hse06_ev": 2.69, "formation_energy_in_r2scan_ev": 2.09, "correction_included_in_hse06_ev": 0.16, "bonds_of_the_added_H": "Al at 1.62, Al at 1.94 Å", "other_minima": [{"uncorrected_energy_over_this_in_hse06_ev": 0.26, "unpaired_electrons": 0}], "unpaired_electrons_tried_in_either_method": [0], "starts": {"HSE06": 2, "r²SCAN": 14}, "largest_force_ev_per_angstrom": 0.017, "relaxed_positions_of_atoms_that_moved_over_0.15_angstrom": {"Al2": [8.1, 9.74, 8.95], "Al18": [10.1, 2.5, 10.31], "Al25": [7.44, 6.78, 7.92], "Al33": [7.39, 2.54, 9.53], "N86": [6.43, 5.4, 8.8], "N93": [6.96, 8.24, 9.05], "N94": [9.37, 0.67, 10.13], "H109": [5.91, 3.15, 9.29]}}]}